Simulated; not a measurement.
{"formula": "Zn5TeSe4", "space_group": "I-4m2", "property": "surface energy and band edges", "of": {"face": "(1 0 1)", "terminations": ["Zn, with Se at 0.20 Å and Zn at 0.85 Å beneath it as cut", "Se, with Zn at 0.20 Å and Te at 0.81 Å beneath it as cut"]}, "method": {"name": "r²SCAN on a slab", "program": "dft"}, "notes": ["The cut breaks 6.8 Zn–Se (2.47 Å) and 1.7 Zn–Te (2.60 Å) bonds per nm², for the two new faces together.", "The slab's two sides differ, so its energy and stress are their means, and any pair of numbers is in the order of the terminations.", "The slab is bare and stoichiometric. A learned potential (PET-OMat) chose its cut.", "The values leave out spin–orbit coupling.", "The remaining notes are on the crystal's structure and ground state.", "The gap in r²SCAN is typically 20 to 30% too narrow, by our tests.", "With spin–orbit coupling a gap in r²SCAN is usually too narrow, so it needn't be nearer the real one than the gap without."], "caution": "Some of these results are doubtful; see the notes after them.", "structure": {"cell": {"a": 4.078, "c": 28.681}, "sites": [["Zn", "2a", 0, 0, 0], ["Zn", "4e", 0, 0, 0.1937], ["Zn", "4e", 0, 0, 0.4033], ["Te", "2c", 0, 0.5, 0.25], ["Se", "4f", 0, 0.5, 0.0483], ["Se", "4f", 0, 0.5, 0.6451]], "relaxed_in": "r²SCAN", "starting_structure": "a calculated one from the Materials Project", "slab": {"atoms": 50, "thickness_A": 20.2, "surface_cell": {"a": 4.08, "b": 14.63, "gamma": 98.0}}}, "values": {"mean_surface_energy_J_per_m2": null, "ionisation_energy_eV": null, "electron_affinity_eV": null}, "ground_state": {"method": "r²SCAN", "program": "dft", "energy_above_hull_meV_per_atom": 15, "magnetic_order": "none"}, "notes_on_the_results": {"notes": ["As cut, the slab seems to have an electric field inside, from a polar cut or from charge that passes between its sides, and it wasn't relaxed. Another termination of this face needn't have one. Such a field tilts a slab's levels, and makes its energy depend on its thickness. So its figures are unreliable, and none is given as a value."], "on_the_method": {"known_error": "None applies, since it gives no value."}}, "run_times": {"this_property": ["The learned potential PET-OMat, first guess at the structure, which DFT may not use (10 atoms): 7 s on 4 vCPUs (Intel Xeon).", "The learned potential PET-OMat, screening and relaxations of candidate slabs, 4 runs (at most 128 atoms): from 22 s (1 face) to 3.3 min (14 faces) on 16 vCPUs, summing to 5.3 min.", "r²SCAN relaxation in a fixed cell, 10 runs (cell with vacuum): from 9 s (20 atoms, 9 k-points, 3 steps) to 91 s (90 atoms, 3 k-points, 5 steps) on 16 vCPUs (AMD EPYC), summing to 6.1 min.", "r²SCAN single point, 17 runs: from 21 s (40 atoms, 16 k-points, cell with vacuum) to 4.0 min (50 atoms, 56 k-points, cell with vacuum) on 16 vCPUs (AMD EPYC), summing to 20 min.", "r²SCAN single point, 11 runs: from 12 s (10 atoms, 48 k-points) to 85 s (50 atoms, 3 k-points, cell with vacuum) on 4 vCPUs (AMD EPYC), summing to 5.8 min.", "r²SCAN single point with band energies, 5 runs (cell with vacuum): from 53 s (40 atoms, 16 k-points, bands at 28 k-points) to 3.5 min (90 atoms, 4 k-points, bands at 13 k-points) on 16 vCPUs (AMD EPYC), summing to 9.7 min.", "r²SCAN single point with band energies, 2 runs (10 atoms, bands at 1 k-point): 8 s (25 k-points) and 10 s (49 k-points) on 4 vCPUs (AMD EPYC).", "HSE06 single point (10 atoms, 49 k-points): 18 s on 16 vCPUs (AMD EPYC).", "HSE06 single point (60 atoms, 3 k-points, cell with vacuum): 87 min on 32 vCPUs (AMD EPYC).", "HSE06 single point, 4 runs (cell with vacuum): from 4.1 min (20 atoms, 9 k-points) to 35 min (50 atoms, 3 k-points) on 16 vCPUs (AMD EPYC), summing to 50 min.", "Together these used 71 vCPU-hours.", "These runs were for 7 cuts of its faces together."]}}